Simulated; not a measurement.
{"formula": "GaSnBr3", "space_group": "R3c", "property": "refractive index and optical absorption", "method": {"name": "r²SCAN+rVV10 by independent particles, moved to HSE06's gap, without excitons, local fields, phonons or spin–orbit coupling", "program": "dft", "known_error": "In our tests on 54 crystals with direct gaps over 1.2 eV, it missed the refractive index measured below the gap by 3% on average, while Abbe numbers were about a quarter too high, and absorption near the edge was often only half the measured."}, "notes": ["The onsets share the error of HSE06's gap. In our tests on 31 oxides and halides of Zn, Cd, Ga, In, Ge, Sn or Sb, HSE06's gap was nearly always narrower than the measured one, by 0.55 eV on average.", "If this is a halide perovskite, its gap with the coupling is far too narrow: in our tests by 0.5 eV with germanium, and in static cubic cells by 1.1 to 2.1 with tin and 1.5 with lead.", "Coordinates of k are in the reciprocal axes of the conventional cell.", "The remaining notes are on the crystal's structure and ground state.", "The gap of a halide in r²SCAN+rVV10 is typically 25 to 35% too narrow, by our tests."], "caution": "Some of these results are doubtful; see the notes after them.", "values": {"refractive_index_at_long_wavelengths": 2.25, "electronic_permittivity": 5.05, "refractive_index_at_589_nm": 2.38, "refractive_index_at_589_nm_by_polarisation": {"across c": 2.41, "along c": 2.34}, "birefringence_at_long_wavelengths": 0.055, "birefringence_at_589_nm": 0.066, "abbe_number": 12, "onset_of_direct_absorption_at_1_per_μm_eV": 3.68, "onset_above_band_gap_eV": 0.22, "onset_of_direct_absorption_at_10_per_μm_eV": 3.8, "direct_absorption_at_589_nm_per_μm": 0, "efficiency_of_an_ideal_solar_cell_0.5_μm_thick_by_direct_absorption_percent": 0.6}, "structure": {"cell": {"a": 8.362, "c": 16.401}, "sites": [["Ga", "6a", 0, 0, 0], ["Sn", "6a", 0, 0, 0.2332], ["Br", "18b", 0.0791, 0.4037, 0.2934]], "relaxed_in": "r²SCAN+rVV10", "starting_structure": "a calculated one from the Alexandria database"}, "ground_state": {"method": "r²SCAN+rVV10", "program": "dft", "energy_above_hull_meV_per_atom": 101, "magnetic_order": "none"}, "notes_on_the_results": {"notes": ["Every transition is moved up by 0.50 eV, which makes the least direct gap 3.66 eV, as in HSE06. The band gap in HSE06 is 3.46 eV, and without phonons nothing is absorbed between the two.", "The transition across r²SCAN+rVV10's least direct gap, at a point near k = (0, 0, 1.29), is weak: its Kane energy 2|p|²/m is 0.54 eV, as a mean over polarisations (0.00 across c and 1.6 along c). That is summed over the 2 transitions within about 0.03 eV of the lowest. The first transition at that point whose mean Kane energy is 1 eV or more lies 0.92 eV higher.", "The polarisations' onsets lie close together: their spread, from where one reaches 1 per μm to where all do, is 0.03 eV.", "Up to 11 eV, the mean ε₂, smoothed by 0.1 eV, has peaks of 7.9 at 4.2 eV and 10 at 5.9 eV.", "Spin–orbit coupling, which is left out, narrows the least direct gap by 0.24 eV, and may move the onsets by as much.", "The remaining notes are on the crystal's structure and ground state.", "The crystal's relaxation moved far from the starting structure.", "Learned potentials relaxed some other structures of this formula and put them higher, and DFT didn't calculate them, so one may still be lower."]}, "run_times": {"this_property": ["HSE06 single point with band energies (10 atoms, 32 k-points, bands at 3 k-points): 34 s on 16 vCPUs (Intel Xeon).", "r²SCAN+rVV10 single point with independent-particle optics (10 atoms, 4×4×4 k-mesh, 106 bands, k·p interpolation between the k-points): 83 s on 4 vCPUs (Intel Xeon).", "r²SCAN+rVV10 single point with independent-particle optics (10 atoms, 4×4×4 k-mesh, 1 k-point for the optics, 24 empty bands): 54 s on 4 vCPUs (Intel Xeon).", "Together these used 18 vCPU-minutes."]}}